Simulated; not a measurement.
{"formula": "La2AgIn", "space_group": "Fm-3m", "property": "relaxed structure and formation energy", "method": {"name": "r²SCAN", "program": "dft", "known_error": "On alloys and other crystals with few anions or none in our tests, it missed measured formation enthalpies by 0.05 eV per atom and volumes by 1.5% on average. Its competing phases and elements may have used any of our builds. Put on one zero, their energies agreed within 0.13 meV per atom in nine of ten, but about one magnetic run in fifty ended in another state."}, "notes": ["A learned potential took the relaxation's first steps, and DFT finished it. No distortion of lower symmetry was looked for, except any that an order of spins or orbitals brings, so the crystal may be unstable against one.", "The hull is built from a list of measured and predicted phases of these elements, in the same method. Most of those were relaxed by a learned potential and then loosely by DFT, which in a few left the potential's cell as it was.", "In our tests the cohesive energies of 22 transition metals missed by 0.4 eV per atom on average, and a compound carries its elements' errors in proportion.", "The states at the Fermi level are averaged over about 0.1 eV.", "The formation energy is relative to double hcp La, fcc Ag and tetragonal In.", "The relaxed crystal is itself among the listed phases, one from the Materials Project."], "caution": "Some of these results are doubtful; see the notes after them.", "values": {"formation_energy_eV_per_atom": -0.452, "energy_above_hull_meV_per_atom": 18, "cohesive_energy_eV_per_atom": 3.73, "band_gap_eV": 0.0, "states_at_fermi_level_per_eV_per_atom": 0.83, "unenhanced_sommerfeld_coefficient_mJ_per_K2_per_mol_of_atoms": 1.97, "density_g_per_cm3": 6.96, "volume_Å3_per_atom": 29.83, "magnetic_order": "ferromagnetic", "kind_of_order_is_decided_in_this_method": false, "net_moment_μB_per_formula_unit": 0.33, "dimensions_of_bonding": 3, "is_polar": false, "nearest_neighbours_Å": {"La–Ag": 3.38, "La–In": 3.38}, "neighbours": {"La": "4 Ag at 3.38 Å, 4 In at 3.38 Å and 6 La at 3.91 Å", "Ag": "8 La at 3.38 Å [cube]", "In": "8 La at 3.38 Å [cube]"}, "shortest_distances_of_other_pairs_Å": {"Ag–In": 3.91}, "lowest_mixture_of_other_formulas": [{"formula": "La5In3", "space_group": "I4/mcm", "share_of_atoms": 0.5, "formation_energy_eV_per_atom": -0.547, "structure_is_by_analogy": true}, {"formula": "La2Ag2In", "space_group": "Cmmm", "share_of_atoms": 0.312, "formation_energy_eV_per_atom": -0.447, "structure_is_by_analogy": true}, {"formula": "LaAg2", "space_group": "Imma", "share_of_atoms": 0.188, "formation_energy_eV_per_atom": -0.3, "structure_is_from": "the Materials Project"}], "energy_above_that_mixture_meV_per_atom": 18}, "structure": {"cell": {"a": 7.815}, "sites": [["La", "8c", 0.25, 0.25, 0.25], ["Ag", "4a", 0, 0, 0], ["In", "4b", 0.5, 0.5, 0.5]], "relaxed_in": "r²SCAN", "before_relaxation": {"source": "a calculated one from the Materials Project", "space_group": "Fm-3m", "cell": {"a": 7.815}, "sites": [["La", "8c", 0.25, 0.25, 0.25], ["Ag", "4a", 0, 0, 0], ["In", "4b", 0.5, 0.5, 0.5]]}}, "notes_on_the_results": {"notes": ["Another structure of this formula, one built by analogy with a form of Gd₂AgIn, in space group P4/mmm, lies 1 meV per atom above the crystal, which counts as a tie, and its volume is about 2% smaller.", "The magnetic order is undecided, since the lowest states are too close to rank with confidence. DFT often gives a metal weak moments that the real one lacks, so this one's may not be real."]}, "run_times": {"relaxation_and_ground_state": ["The learned potential PET-MAD, first guess at the structure, which DFT may not use (4 atoms): 10 s on 4 vCPUs (AMD EPYC).", "r²SCAN single point, 10 runs: from 5 s (4 atoms, 7×7×7 k-mesh, light settings) to 35 s (8 atoms, 256 k-points, spin-polarised, light settings) on 4 vCPUs, summing to 2.5 min.", "r²SCAN relaxation, 2 runs (4 atoms, 4 steps): 14 s (7×7×7 k-mesh, spin-polarised) and 23 s (12×12×12 k-mesh) on 4 vCPUs.", "r²SCAN relaxation (4 atoms, 12×12×12 k-mesh, spin-polarised, 4 steps): 12 s on 16 vCPUs (AMD EPYC).", "r²SCAN single point with band energies (4 atoms, 12×12×12 k-mesh, bands at 72 k-points, spin-polarised): 25 s on 4 vCPUs (AMD EPYC).", "Together these used 18 vCPU-minutes."]}}